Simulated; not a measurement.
{"formula": "C10H10S8", "space_group": "P-1", "property": "refractive index and optical absorption", "method": {"name": "r²SCAN+rVV10 by independent particles, moved to HSE06's gap, without excitons, local fields, phonons or spin–orbit coupling", "program": "dft", "known_error": "In our tests on three crystals of molecules or rare-gas atoms the refractive index was 6 to 9% too high, partly because their relaxed cells are denser than the measured ones."}, "notes": ["Local fields, which are strong in a molecule or a molecular ion, would lower the index most along its bonds, and can halve the birefringence.", "The onsets rest on HSE06's gap, which is too narrow in such crystals, and leave out excitons, which lower a real edge and so take back much of that error, or reverse it. In our two tests, that gap lay 0.3 and 0.4 eV above the measured edge of absorption.", "Coordinates of k are in the reciprocal axes of the conventional cell."], "caution": "The crystal's structure or ground state is in some doubt; see the notes after the results.", "values": {"refractive_index_at_long_wavelengths": 2.01, "electronic_permittivity": 4.05, "refractive_index_at_589_nm": 2.13, "refractive_index_at_589_nm_by_polarisation": {"at 29° from b": 1.76, "at 31° from a": 2.25, "at 33° from c": 2.33}, "birefringence_at_long_wavelengths": 0.456, "birefringence_at_589_nm": 0.571, "abbe_number": null, "onset_of_direct_absorption_at_1_per_μm_eV": 2.68, "onset_above_band_gap_eV": 0.05, "onset_of_direct_absorption_at_10_per_μm_eV": 3.05, "direct_absorption_at_589_nm_per_μm": 0, "efficiency_of_an_ideal_solar_cell_0.5_μm_thick_by_direct_absorption_percent": 8.6}, "structure": {"cell": {"a": 7.623, "b": 8.104, "c": 12.983, "alpha": 106.35, "beta": 98.98, "gamma": 98.73}, "sites": [["C", "2i", 0.0489, 0.3157, 0.3114], ["C", "2i", 0.0582, 0.0687, 0.9016], ["C", "2i", 0.0971, 0.7609, 0.6592], ["C", "2i", 0.1124, 0.296, 0.5381], ["C", "2i", 0.2285, 0.6696, 0.8233], ["C", "2i", 0.2816, 0.2811, 0.4923], ["C", "2i", 0.3319, 0.6843, 0.9216], ["C", "2i", 0.3438, 0.8366, 0.3177], ["C", "2i", 0.4026, 0.2386, 0.9104], ["C", "2i", 0.448, 0.6991, 0.1227], ["H", "2i", 0.0782, 0.9814, 0.1495], ["H", "2i", 0.0503, 0.1601, 0.9796], ["H", "2i", 0.0861, 0.4285, 0.5561], ["H", "2i", 0.1167, 0.9589, 0.913], ["H", "2i", 0.1277, 0.2601, 0.6135], ["H", "2i", 0.2026, 0.8118, 0.2751], ["H", "2i", 0.3088, 0.1494, 0.4801], ["H", "2i", 0.3461, 0.8269, 0.4], ["H", "2i", 0.3973, 0.377, 0.5495], ["H", "2i", 0.4161, 0.9657, 0.3215], ["S", "2i", 0.0046, 0.425, 0.2132], ["S", "2i", 0.0875, 0.856, 0.5545], ["S", "2i", 0.1868, 0.1811, 0.8271], ["S", "2i", 0.2445, 0.6174, 0.0234], ["S", "2i", 0.2774, 0.3304, 0.3625], ["S", "2i", 0.3114, 0.7385, 0.7203], ["S", "2i", 0.4321, 0.2378, 0.0467], ["S", "2i", 0.4559, 0.6673, 0.25]], "relaxed_in": "r²SCAN+rVV10", "starting_structure": "a measured one from the Crystallography Open Database"}, "ground_state": {"method": "r²SCAN+rVV10", "program": "dft", "energy_above_hull_meV_per_atom": 207, "magnetic_order": "none"}, "notes_on_the_results": {"notes": ["Every transition is moved up by 0.79 eV, which makes the least direct gap 2.66 eV, as in HSE06. The band gap in HSE06 is 2.63 eV, and without phonons nothing is absorbed between the two.", "The transition across r²SCAN+rVV10's least direct gap, at a point near k = (−0.19, 0.19, 0.42), is weak: its Kane energy 2|p|²/m is 0.07 eV, as a mean over polarisations. The first transition at that point whose mean Kane energy is 1 eV or more lies 2.99 eV higher.", "Some polarisation reaches 1 per μm at 2.66 eV, and at 3.06 eV all of them do, a spread of 0.40 eV. The first polarisation lies at 19° from c and the last at 27° from b, 70° apart.", "Up to 10 eV, the mean ε₂, smoothed by 0.1 eV, has 5 peaks, of which the lowest in energy and the most prominent are 2.9 at 3.4 eV, 2.8 at 4.7 eV, 2.5 at 5.7 eV and 2.2 at 6.6 eV.", "The mean index rises by 0.1403 from 656 to 486 nm, for an Abbe number of 8.0, which doesn't count, since the crystal absorbs at or near those wavelengths.", "Sunlight (AM1.5G) offers 4.7 mA/cm² above the band gap of 2.63 eV, of which a film 500 nm thick on a mirror, with no reflection at its front, absorbs 4.0. With only the radiative loss of a perfect absorber with that gap, a film's efficiency would be 8.6%.", "The remaining notes are on the crystal's structure and ground state.", "Its volume ends 6% smaller than in the measured structure from which it began. The calculation leaves out thermal and zero-point expansion.", "In our tests on crystals of molecules, so narrow a gap in r²SCAN+rVV10 was typically 25 to 40% narrower than HSE06's, which may itself be too narrow."]}, "run_times": {"this_property": ["HSE06 single point with band energies (56 atoms, 12 k-points, bands at 9 k-points): 72 s on 32 vCPUs (Intel Xeon).", "r²SCAN+rVV10 single point with independent-particle optics (56 atoms, 32 k-points, 16-point k-mesh for the optics, 259 bands, k·p interpolation between the k-points): 1.7 min on 16 vCPUs (Intel Xeon).", "r²SCAN+rVV10 single point with independent-particle optics (56 atoms, 32 k-points, 1 k-point for the optics, 78 empty bands): 57 s on 16 vCPUs (Intel Xeon).", "Together these used 81 vCPU-minutes."]}}